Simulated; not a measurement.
{"formula": "YRh2Sn4", "space_group": "Pnma", "property": "plasma frequency and Fermi velocity", "method": {"name": "r²SCAN", "program": "The DFT code and BoltzTraP2 26.3.1", "known_error": "In our tests on 28 metals, its plasma frequencies missed the measured ones by 13% in the median and were mostly too high, most of all in the magnets Fe and FeSn, at 1.7 and 2.6 times the measured."}, "notes": ["BoltzTraP2 interpolated the bands from 1140 irreducible k-points. The sums over the Fermi surface are at 300 K, without spin–orbit coupling. The plasma frequency is Drude's, unscreened. All electrons are taken to have one mean free path λ, which isn't calculated. Correlations that make electrons heavier are left out."], "values": {"plasma_frequency_eV": 2.93, "rms_fermi_velocity_1e5_m_per_s": 4.99, "resistivity_times_mean_free_path_1e-16_ohm_m2": 31.2, "lowest_plasma_frequency_eV": 1.24, "highest_plasma_frequency_eV": 4.22, "resistivity_times_mean_free_path_along_best_axis_1e-16_ohm_m2": 16.2, "resistivity_times_mean_free_path_along_worst_axis_1e-16_ohm_m2": 117}, "structure": {"cell": {"a": 18.306, "b": 4.405, "c": 7.274}, "sites": [["Y", "4c", 0.143, 0.25, 0.009], ["Rh", "4c", 0.2139, 0.25, 0.5234], ["Rh", "4c", 0.4654, 0.25, 0.7506], ["Sn", "4c", 0.0664, 0.25, 0.4767], ["Sn", "4c", 0.305, 0.25, 0.2306], ["Sn", "4c", 0.3184, 0.25, 0.8076], ["Sn", "4c", 0.4668, 0.25, 0.3723]], "relaxed_in": "r²SCAN", "starting_structure": "a calculated one from the Alexandria database"}, "ground_state": {"method": "r²SCAN", "program": "dft", "energy_above_hull_meV_per_atom": 11, "magnetic_order": "none"}, "notes_on_the_results": {"notes": ["The plasma frequency is 4.22 eV along b, 2.52 along c and 1.24 along a, with a root mean square of 2.93. On their own k-mesh, these sums have 0.28 states per eV and atom at the Fermi level.", "The resistivity times λ is 16.2 × 10⁻¹⁶ Ω m² along b, 38.9 along c and 117 along a, with a harmonic mean of 31.2."]}, "run_times": {"this_property": ["r²SCAN single point with band energies, 10 runs (28 atoms, 100 k-points): from 32 s (bands at 36 k-points) to 2.9 min (bands at 570 k-points) on 16 vCPUs (Intel Xeon), summing to 19 min.", "BoltzTraP2, band interpolation and Boltzmann transport, 5 runs (28 atoms, 12 bands): from 3 s (36 irreducible k-points) to 8 s (1,140 irreducible k-points) on 4 vCPUs (AMD EPYC), summing to 23 s.", "Together these used 5.0 vCPU-hours."]}}